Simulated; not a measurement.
{"formula": "LaRh2", "space_group": "Fd-3m", "property": "relaxed structure and ground state", "method": {"name": "r²SCAN", "program": "VASP 6.6.1", "in_general": "The crystal is relaxed with density functional theory in VASP, a plane-wave PAW code, using r²SCAN, a meta-GGA functional, with spin. DFT starts from a learned potential's guess (PET-MAD or PET-OMat) where that lies near the starting structure, and from the starting structure too where the guess goes far. A few collinear magnetic orders are tried wherever a moment survives, and the relaxation keeps the starting symmetry unless such an order lowers it. All this is at 0 K, for perfectly ordered crystals, without zero-point energy, spin–orbit coupling, a Hubbard U or long-range dispersion forces. VASP gives the energies, forces and stresses, and our own optimiser moves the atoms and the cell, with the stress corrected for the finite cutoff."}, "values": {"volume_Å3_per_atom": 18.65, "density_g_per_cm3": 10.23, "formation_energy_eV_per_atom": -0.735, "cohesive_energy_eV_per_atom": 5.66, "band_gap_eV": 0.0, "magnetic_order": "none"}, "structure": {"origin_choice": 2, "cell": {"a": 7.65}, "sites": [["La", "8a", 0.125, 0.125, 0.125], ["Rh", "16d", 0.5, 0.5, 0.5]], "relaxed_in": "r²SCAN", "starting_structure": "a measured one from the Crystallography Open Database", "before_relaxation": {"space_group": "Fd-3m", "origin_choice": 2, "cell": {"a": 7.628}, "sites": [["La", "8a", 0.125, 0.125, 0.125], ["Rh", "16d", 0.5, 0.5, 0.5]]}}, "measured": ["Measured at an unlisted temperature: a = 7.628 Å (Transactions of the Metallurgical Society of AIME 245, 1561, 1969; COD 1539384). The relaxed volume is 0.9% larger."], "notes_on_the_results": {"notes": ["Relaxed LaRh₂: space group Fd-3m, 6 atoms in the primitive cell, 18.65 Å³ per atom, 10.23 g/cm³", "Neighbours: La has 12 Rh at 3.17 Å and 4 La at 3.31 Å. Rh has 6 Rh at 2.70 Å and 6 La at 3.17 Å [icosahedron].", "Formation energy: −0.735 eV per atom, from double hcp La (space group P6_3/mmc) and fcc Rh (space group Fm-3m).", "Cohesive energy: 5.66 eV per atom, from free atoms. The elements' own are La 3.93, Rh 5.42. These all leave out spin–orbit coupling, which usually lowers a free atom's energy more than a bound one's, and so would probably lower the crystal's cohesive energy by up to about 0.15 eV per atom.", "Magnetism: no moments. No lower state came from starting with parallel spins.", "Band gap (r²SCAN): none, so it is a metal. The density of states at the Fermi level, averaged over about 0.1 eV, is 0.43 per eV per atom."]}, "run_times": {"this_calculation": ["The learned potential PET-MAD, first guess at the structure, which DFT may not use (6 atoms): 12 s on 4 vCPUs (AMD EPYC).", "VASP, r²SCAN single point, 4 runs (6 atoms): from 97 s (4×4×4 k-mesh, spin-polarised, light settings) to 2.9 min (6×6×6 k-mesh, spin-polarised, light settings) on 4 vCPUs (AMD EPYC), summing to 9.0 min.", "The learned potential PET-OMat, finite-difference Hessian to precondition DFT's relaxation (6 atoms): 10 s on 4 vCPUs (AMD EPYC).", "VASP, r²SCAN relaxation (6 atoms, 6×6×6 k-mesh, 2 steps): 7.2 min on 4 vCPUs (AMD EPYC).", "VASP, r²SCAN single point with band energies (6 atoms, 432 k-points, bands at 45 k-points): 3.6 min on 4 vCPUs (AMD EPYC).", "Together these used 81 vCPU-minutes."]}}